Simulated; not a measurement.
{"formula": "RaMgF4", "space_group": "Cmc2_1", "property": "relaxed structure and formation energy", "method": {"name": "r²SCAN", "program": "dft", "known_error": "On oxides and halides in our tests, it missed measured formation enthalpies by 0.07 eV per atom and volumes by 1% on average."}, "notes": ["A learned potential took the relaxation's first steps, and DFT finished it. No distortion of lower symmetry was looked for, except any that an order of spins or orbitals brings, so the crystal may be unstable against one.", "The values with spin–orbit coupling rest on a further run, with no atom moved. All the others leave it out.", "The hull is built from a list of measured and predicted phases of these elements, in the same method. Most of those were relaxed by a learned potential and then loosely by DFT, which in a few left the potential's cell as it was.", "A label such as F1 counts that element's sites, in the structure's order.", "The formation energy is relative to bcc Ra, hcp Mg and F₂ molecules.", "Nearly all the compounds of Ra from which the hull is built are copies of like elements' compounds, so a missing competing phase is likelier than usual.", "Radium has no stable isotope, so this crystal is radioactive.", "The gap of a halide in r²SCAN is typically 25 to 35% too narrow, by our tests.", "With spin–orbit coupling a gap in r²SCAN is usually too narrow, so it needn't be nearer the real one than the gap without."], "values": {"formation_energy_eV_per_atom": -3.968, "energy_above_hull_meV_per_atom": 7, "cohesive_energy_eV_per_atom": 5.08, "band_gap_eV": 7.63, "gap_is_direct": true, "least_direct_gap_eV": 7.63, "density_g_per_cm3": 6.07, "volume_Å3_per_atom": 14.88, "magnetic_order": "none", "formation_energy_with_spin_orbit_eV_per_atom": -3.966, "band_gap_with_spin_orbit_eV": 7.51, "least_direct_gap_with_spin_orbit_eV": 7.51, "dimensions_of_bonding": 3, "is_polar": true, "nearest_neighbours_Å": {"Mg–F": 1.93, "Ra–F": 2.7}, "neighbours": {"Ra": "13 F at 2.70 to 3.39 Å", "Mg": "6 F at 1.93 to 2.11 Å [MgF₆ octahedron, angles 85 to 97°]", "F1": "2 Mg at 2.11 Å (173° apart) and 3 Ra (1 at 3.01, 1 at 3.12 and 1 at 3.19 Å)", "F2": "1 Mg at 1.94 Å and 3 Ra (2 at 2.72 and 1 at 2.81 Å)", "F3": "1 Mg at 1.93 Å and 3 Ra (2 at 2.70 and 1 at 2.89 Å)", "F4": "2 Mg at 1.96 and 1.97 Å (173° apart) and 4 Ra (2 at 3.16 and 2 at 3.39 Å)"}, "shortest_distances_of_other_pairs_Å": {"Ra–Mg": 3.65, "Mg–Mg": 3.92}, "lowest_mixture_of_other_formulas": [{"formula": "Ra6Mg7F26", "space_group": "Immm", "share_of_atoms": 0.812, "formation_energy_eV_per_atom": -3.967, "structure_is_by_analogy": true}, {"formula": "Ra2MgF6", "space_group": "I4/mmm", "share_of_atoms": 0.188, "formation_energy_eV_per_atom": -4.008, "structure_is_by_analogy": true}], "energy_above_that_mixture_meV_per_atom": 7}, "structure": {"cell": {"a": 4.217, "b": 14.399, "c": 5.883}, "sites": [["Ra", "4a", 0, 0.1408, 0], ["Mg", "4a", 0, 0.4101, 0.0084], ["F", "4a", 0, 0.0805, 0.5092], ["F", "4a", 0, 0.3112, 0.2315], ["F", "4a", 0, 0.3182, 0.7698], ["F", "4a", 0, 0.4938, 0.2733]], "relaxed_in": "r²SCAN", "before_relaxation": {"source": "a guess, made by putting other elements into another crystal's structure, with its cell estimated from like compounds, by learned potentials and a fit to DFT's volumes", "space_group": "Cmc2_1", "cell": {"a": 4.175, "b": 14.672, "c": 6.012}, "sites": [["Ra", "4a", 0, 0.1439, 0], ["Mg", "4a", 0, 0.4136, 0.0045], ["F", "4a", 0, 0.0793, 0.5063], ["F", "4a", 0, 0.3154, 0.2242], ["F", "4a", 0, 0.3176, 0.7795], ["F", "4a", 0, 0.4983, 0.2582]]}}, "notes_on_the_results": {"notes": ["Through its 13 F, Ra shares faces with 4 Ra and 6 Mg, edges with 4 Ra and 1 Mg, and corners with 6 Ra. Through its 6 F, Mg shares faces with 6 Ra, an edge with 1 Ra, and corners with 4 Mg (Mg–F–Mg 173°).", "Another structure of this formula, one built by analogy with a form of BaMgF₄, in space group Cmcm, is level with the crystal, and has nearly the same volume.", "The relaxed crystal is itself among the listed phases, one built by analogy with a form of BaMgF₄.", "No moments survive from a start with parallel spins.", "The band gap is direct, at Γ."]}, "run_times": {"relaxation_and_ground_state": ["The learned potential PET-MAD, first guess at the structure, which DFT may not use (12 atoms): 12 s on 4 vCPUs (Intel Xeon).", "r²SCAN single point, 3 runs (12 atoms): from 11 s (36 k-points) to 51 s (216 k-points) on 4 vCPUs (Intel Xeon), summing to 1.7 min.", "r²SCAN relaxation (12 atoms, 48 k-points, 24 steps): 5.6 min on 4 vCPUs (Intel Xeon).", "r²SCAN single point with band energies, 2 runs (12 atoms, 48 k-points): 25 s (bands at 4 k-points) and 62 s (bands at 82 k-points) on 4 vCPUs (Intel Xeon).", "r²SCAN+SOC single point with band energies, 2 runs (12 atoms, 36 k-points): 26 s (bands at 10 k-points) and 69 s (with a search for the band edges over many further k-points) on 16 vCPUs.", "Together these used 61 vCPU-minutes."]}}